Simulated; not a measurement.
{"material": "amorphous Ti₀.₇Mg₀.₃O₁.₇ on Ge", "family": "amorphous insulators on silicon, germanium and other cubic channels", "design": {"channel": "Ge", "host": "Ti", "guest": "Mg", "share": 0.3, "nitrogen": 0}, "what": "one periodic stack of amorphous Ti₀.₇Mg₀.₃O₁.₇ and Ge(001), with two interfaces", "formula": "Mg15Ti35Ge88O101", "method": "A stack is periodic, with two abrupt interfaces on Ge(001), and has no native oxide, interlayer, hydrogen or fixed charge. The insulator has just enough extra anions to take the electrons of the faces' cut bonds. The insulator was melted and quenched between the faces by the learned potential PET-MAD, with every mass set to 25 u, under restraints that keep the channel whole, its back bonds free of anions, the anions apart and the film unpolarised. Then r²SCAN relaxed it for up to about eight steps at one k-point, with the channel's inner planes held, and lined up the two sides by the potentials at their atoms. The insulator's edges are medians over 6 cells of the glass alone, which PET-MAD quenched and r²SCAN relaxed. They are from PBE0 with 1/ε∞ of exact exchange, in one snapshot of PET-MAD's zero-point and 300 K vibrations. The channel's edges are HSE06's at r²SCAN's lattice, with the valence edge raised as spin–orbit coupling raises r²SCAN's. The code is our DFT code, but for the channel's lattice and spin–orbit shift and the glass's ε∞, which are VASP's.", "check_against_measurements": {"summary": "This method failed its check, against internal photoemission from one group on 12 channels and photoemission from seven groups on silicon. Between channels, a change in the insulator's conduction edge over the channel's valence edge was 0.68 eV off (root mean square), where 0.5 was allowed and predicting no change gives 0.70. A change of insulator was 0.69 eV off for electrons, against 0.64, and 0.87 for holes, against 0.92. Without silica, both were about twice as far off as predicting no change. Against internal photoemission, the conduction edges of insulators other than silica lay 0.5 eV too low on silicon, on average, and 0.5 eV too high on germanium. Barriers for holes were 0.7 eV too high on average, and Al₂O₃'s and HfO₂'s on silicon 0.9 to 2.3 eV too high. Nine of the alloy channels weren't compared, SiGe among them. The channel's gap, which the barrier for electrons subtracts, is unchecked, as are the density, the permittivity and the bonds.", "properties": {}}, "caveats": ["The potential feels no long-range field, and it sets where the ions near the interface end up, and so the interface's dipole. Melting eight pairs again in r²SCAN moved their mean barriers by up to 0.7 eV, and the standard errors leave that out.", "A stack has a gap if r²SCAN gives it over 0.3 eV at its one k-point. The others are averaged in, and the mean is unsound if they are the majority.", "By our own rule, a cell is partly crystallised if its cations' strongest Bragg peak is over half a perfect crystal's. Glassy ones have 0.15 to 0.4 of it, and some lie between.", "The hybrid's gaps of these glasses can miss those of real films by about 2 eV either way. Silica's is 9.9 eV against a measured 8.9 (Afanas'ev and Stesmans, 2000)."], "this_stack": {"electron_barrier_ev": 1.481, "hole_barrier_ev": 2.884, "r2scan_gap_at_one_k_point_ev": 0.409}, "mean_of_all_stacks": {"electron_barrier_ev": 1.511, "hole_barrier_ev": 2.858, "percent_with_a_gap": 100.0}, "partly_crystallised": false, "strongest_bragg_peak_of_the_cations": 0.163, "mean_atom_of_the_channel_faces": {"bonds_to_insulator_anions": 1.938, "bonds_to_insulator_cations": 0.0, "bonds_along_the_face": 0.0, "share_with_under_four_bonds": 0.125}, "largest_force_left_ev_angstrom": 0.172, "quench_ps": 13.8, "structure_from_learned_potential": {"lattice_angstrom": [[11.361, 0.0, 0.0], [0.0, 11.361, 0.0], [0.0, 0.0, 32.359]], "sites_fractional": [["Ge", 0.0115, 0.0236, 0.4393], ["Ge", 0.2339, 0.2339, 0.4561], ["Ge", 0.0318, 0.5269, 0.4248], ["Ge", 0.2851, 0.7957, 0.4467], ["Ge", 0.4909, 0.0047, 0.4268], ["Ge", 0.7086, 0.2036, 0.4427], ["Ge", 0.5161, 0.5185, 0.4428], ["Ge", 0.7106, 0.7435, 0.4351], ["Ge", 0.1347, 0.3551, 0.3969], ["Ge", 0.3553, 0.1401, 0.3946], ["Ge", 0.13, 0.8778, 0.3992], ["Ge", 0.3672, 0.6312, 0.4009], ["Ge", 0.6189, 0.3669, 0.3993], ["Ge", 0.8648, 0.1239, 0.3953], ["Ge", 0.614, 0.8739, 0.3868], ["Ge", 0.8635, 0.6314, 0.3958], ["Ge", 0.995, 0.2479, 0.3521], ["Ge", 0.2475, 0.0003, 0.3515], ["Ge", 0.0011, 0.7535, 0.3537], ["Ge", 0.2494, 0.4993, 0.3541], ["Ge", 0.4955, 0.2506, 0.3521], ["Ge", 0.7508, 0.9977, 0.3497], ["Ge", 0.49, 0.7407, 0.3499], ["Ge", 0.7453, 0.494, 0.3535], ["Ge", 0.125, 0.125, 0.3072], ["Ge", 0.375, 0.375, 0.3072], ["Ge", 0.125, 0.625, 0.3072], ["Ge", 0.375, 0.875, 0.3072], ["Ge", 0.625, 0.125, 0.3072], ["Ge", 0.875, 0.375, 0.3072], ["Ge", 0.625, 0.625, 0.3072], ["Ge", 0.875, 0.875, 0.3072], ["Ge", 0.0, 0.0, 0.2633], ["Ge", 0.25, 0.25, 0.2633], ["Ge", 0.0, 0.5, 0.2633], ["Ge", 0.25, 0.75, 0.2633], ["Ge", 0.5, 0.0, 0.2633], ["Ge", 0.75, 0.25, 0.2633], ["Ge", 0.5, 0.5, 0.2633], ["Ge", 0.75, 0.75, 0.2633], ["Ge", 0.125, 0.375, 0.2194], ["Ge", 0.375, 0.125, 0.2194], ["Ge", 0.125, 0.875, 0.2194], ["Ge", 0.375, 0.625, 0.2194], ["Ge", 0.625, 0.375, 0.2194], ["Ge", 0.875, 0.125, 0.2194], ["Ge", 0.625, 0.875, 0.2194], ["Ge", 0.875, 0.625, 0.2194], ["Ge", 0.0, 0.25, 0.1755], ["Ge", 0.25, 0.0, 0.1755], ["Ge", 0.0, 0.75, 0.1755], ["Ge", 0.25, 0.5, 0.1755], ["Ge", 0.5, 0.25, 0.1755], ["Ge", 0.75, 0.0, 0.1755], ["Ge", 0.5, 0.75, 0.1755], ["Ge", 0.75, 0.5, 0.1755], ["Ge", 0.125, 0.125, 0.1317], ["Ge", 0.375, 0.375, 0.1317], ["Ge", 0.125, 0.625, 0.1317], ["Ge", 0.375, 0.875, 0.1317], ["Ge", 0.625, 0.125, 0.1317], ["Ge", 0.875, 0.375, 0.1317], ["Ge", 0.625, 0.625, 0.1317], ["Ge", 0.875, 0.875, 0.1317], ["Ge", 0.001, 0.0056, 0.0846], ["Ge", 0.2469, 0.2479, 0.086], ["Ge", 0.0046, 0.4997, 0.0859], ["Ge", 0.2524, 0.7461, 0.0863], ["Ge", 0.5029, 0.998, 0.0867], ["Ge", 0.7555, 0.2469, 0.0852], ["Ge", 0.5018, 0.5046, 0.0874], ["Ge", 0.7467, 0.7505, 0.0859], ["Ge", 0.132, 0.3783, 0.0397], ["Ge", 0.3752, 0.1207, 0.0436], ["Ge", 0.1328, 0.8788, 0.043], ["Ge", 0.3909, 0.6354, 0.0411], ["Ge", 0.6309, 0.3807, 0.0452], ["Ge", 0.8809, 0.1305, 0.0355], ["Ge", 0.6215, 0.8738, 0.0396], ["Ge", 0.8782, 0.6276, 0.0432], ["Ge", 0.0028, 0.2717, 0.9889], ["Ge", 0.2853, 0.9699, 0.9964], ["Ge", 0.9756, 0.785, 0.0027], ["Ge", 0.2911, 0.4805, 0.9994], ["Ge", 0.4865, 0.2693, 0.006], ["Ge", 0.7583, 0.9902, 0.9923], ["Ge", 0.4993, 0.7631, 0.9834], ["Ge", 0.7785, 0.4791, 0.9995], ["Ti", 0.6912, 0.8734, 0.9077], ["Mg", 0.6163, 0.2677, 0.78], ["O", 0.8339, 0.5741, 0.7095], ["O", 0.2952, 0.8979, 0.7279], ["O", 0.4728, 0.6405, 0.9509], ["O", 0.9034, 0.3142, 0.8807], ["O", 0.622, 0.4973, 0.7169], ["Ti", 0.6213, 0.1981, 0.9163], ["O", 0.5996, 0.2413, 0.7195], ["O", 0.1298, 0.6326, 0.4364], ["O", 0.4015, 0.9028, 0.4557], ["O", 0.7209, 0.1502, 0.8691], ["Ti", 0.912, 0.9153, 0.6806], ["O", 0.0444, 0.7301, 0.9581], ["O", 0.6103, 0.8225, 0.5832], ["Ti", 0.6749, 0.0482, 0.8234], ["Mg", 0.9617, 0.9144, 0.8686], ["O", 0.7495, 0.6705, 0.784], ["O", 0.2201, 0.0311, 0.9516], ["Ti", 0.9812, 0.1752, 0.6946], ["Ti", 0.5189, 0.3801, 0.7019], ["Mg", 0.1585, 0.1058, 0.8103], ["O", 0.6029, 0.9436, 0.861], ["O", 0.8777, 0.7826, 0.5465], ["O", 0.0376, 0.9426, 0.5781], ["Ti", 0.9639, 0.7987, 0.5908], ["Mg", 0.7939, 0.1822, 0.5428], ["O", 0.5095, 0.6615, 0.8065], ["O", 0.741, 0.5412, 0.9513], ["O", 0.7117, 0.0246, 0.9398], ["O", 0.5597, 0.7485, 0.7272], ["Mg", 0.6116, 0.6019, 0.9138], ["Ti", 0.0638, 0.5641, 0.621], ["Ti", 0.4801, 0.5072, 0.8225], ["O", 0.2305, 0.9317, 0.6465], ["O", 0.7778, 0.2376, 0.4875], ["O", 0.2041, 0.7841, 0.8007], ["O", 0.042, 0.983, 0.7792], ["Ti", 0.3943, 0.1869, 0.8414], ["O", 0.3268, 0.5459, 0.8005], ["Ti", 0.6956, 0.7951, 0.7501], ["O", 0.4259, 0.5123, 0.6696], ["O", 0.3866, 0.6782, 0.5643], ["O", 0.8789, 0.4547, 0.7715], ["O", 0.2469, 0.3664, 0.6776], ["Mg", 0.0707, 0.3557, 0.8942], ["Ti", 0.7353, 0.5205, 0.7615], ["O", 0.4816, 0.1885, 0.8885], ["O", 0.9431, 0.1973, 0.5784], ["O", 0.5613, 0.5487, 0.5754], ["O", 0.9837, 0.446, 0.5966], ["O", 0.7817, 0.5419, 0.871], ["O", 0.5279, 0.0195, 0.7223], ["Ti", 0.2336, 0.4131, 0.8006], ["Ti", 0.2657, 0.083, 0.6559], ["O", 0.8777, 0.8897, 0.9813], ["O", 0.5422, 0.14, 0.8115], ["Ti", 0.2577, 0.5373, 0.6748], ["Ti", 0.2129, 0.8153, 0.6847], ["O", 0.4803, 0.5287, 0.8761], ["O", 0.2301, 0.1698, 0.8685], ["O", 0.6244, 0.6271, 0.4546], ["Mg", 0.7001, 0.954, 0.607], ["O", 0.4336, 0.7514, 0.645], ["O", 0.2574, 0.5323, 0.5278], ["O", 0.9643, 0.2263, 0.7482], ["O", 0.5176, 0.2998, 0.6513], ["O", 0.5691, 0.1895, 0.9702], ["O", 0.8741, 0.0477, 0.7176], ["O", 0.7336, 0.2949, 0.5826], ["O", 0.4108, 0.3726, 0.5743], ["O", 0.0827, 0.2456, 0.9421], ["O", 0.1359, 0.9542, 0.8717], ["O", 0.9633, 0.7815, 0.8271], ["Ti", 0.9967, 0.544, 0.7322], ["Mg", 0.3552, 0.6232, 0.9073], ["Ti", 0.9128, 0.0904, 0.7788], ["O", 0.1903, 0.1672, 0.6121], ["Ti", 0.1441, 0.0841, 0.907], ["O", 0.7605, 0.0133, 0.5508], ["O", 0.3842, 0.8686, 0.9726], ["O", 0.1884, 0.668, 0.8876], ["O", 0.1278, 0.4023, 0.8399], ["Mg", 0.0051, 0.3432, 0.7928], ["O", 0.6841, 0.3404, 0.9135], ["O", 0.8538, 0.018, 0.8306], ["O", 0.8551, 0.8803, 0.6283], ["O", 0.8332, 0.8283, 0.8937], ["O", 0.2189, 0.5009, 0.618], ["O", 0.4476, 0.8726, 0.793], ["O", 0.3873, 0.3679, 0.9803], ["Ti", 0.8658, 0.34, 0.6114], ["Ti", 0.824, 0.9078, 0.5157], ["O", 0.9124, 0.2817, 0.662], ["O", 0.3225, 0.6655, 0.7131], ["O", 0.3924, 0.7788, 0.8737], ["O", 0.6318, 0.7967, 0.9523], ["O", 0.6542, 0.0625, 0.6552], ["O", 0.0933, 0.6889, 0.578], ["O", 0.4742, 0.4704, 0.4916], ["Ti", 0.0575, 0.8119, 0.7846], ["O", 0.1838, 0.6844, 0.6543], ["Mg", 0.6958, 0.0697, 0.7261], ["O", 0.796, 0.8286, 0.7086], ["O", 0.1967, 0.2601, 0.7749], ["O", 0.412, 0.0899, 0.6339], ["Ti", 0.4012, 0.9868, 0.7566], ["O", 0.7518, 0.1524, 0.7796], ["O", 0.971, 0.0731, 0.9027], ["O", 0.3863, 0.3388, 0.8243], ["O", 0.0647, 0.5215, 0.6805], ["O", 0.24, 0.7701, 0.4977], ["O", 0.0257, 0.6897, 0.7484], ["O", 0.9834, 0.0561, 0.6504], ["O", 0.3542, 0.1408, 0.7059], ["O", 0.7328, 0.8328, 0.4783], ["O", 0.053, 0.8559, 0.6936], ["Mg", 0.2291, 0.814, 0.8597], ["Ti", 0.4225, 0.5039, 0.5449], ["Ti", 0.0436, 0.0911, 0.5995], ["Ti", 0.7823, 0.6, 0.6567], ["O", 0.328, 0.0786, 0.7992], ["Ti", 0.1032, 0.6104, 0.9284], ["Ti", 0.5235, 0.133, 0.6728], ["O", 0.9388, 0.9736, 0.4842], ["O", 0.6398, 0.733, 0.8721], ["O", 0.6906, 0.9307, 0.7789], ["O", 0.3961, 0.361, 0.7386], ["Ti", 0.5309, 0.7033, 0.5988], ["Mg", 0.3505, 0.7144, 0.7735], ["O", 0.1167, 0.1246, 0.4582], ["Ti", 0.5138, 0.797, 0.8412], ["Ti", 0.2647, 0.2671, 0.7226], ["O", 0.1429, 0.1644, 0.6944], ["O", 0.2351, 0.533, 0.9508], ["Ti", 0.8865, 0.159, 0.8671], ["O", 0.5984, 0.0923, 0.4544], ["O", 0.994, 0.5018, 0.9145], ["O", 0.1158, 0.4633, 0.7602], ["Ti", 0.2361, 0.6765, 0.5438], ["O", 0.6322, 0.6585, 0.6489], ["O", 0.8803, 0.3721, 0.9753], ["O", 0.9167, 0.661, 0.6287], ["Mg", 0.2845, 0.3348, 0.6148], ["Ti", 0.8221, 0.4429, 0.9084], ["O", 0.9937, 0.1843, 0.8219], ["Mg", 0.5931, 0.3877, 0.6024], ["O", 0.6234, 0.4367, 0.7959], ["Ti", 0.4866, 0.664, 0.6858], ["Mg", 0.808, 0.7011, 0.8471], ["O", 0.7615, 0.4599, 0.6331]]}, "structure_after_r2scan": {"lattice_angstrom": [[11.361, 0.0, 0.0], [0.0, 11.361, 0.0], [0.0, 0.0, 32.359]], "sites_fractional": [["Ge", 0.0128, 0.0264, 0.4405], ["Ge", 0.2353, 0.2331, 0.4569], ["Ge", 0.0409, 0.5346, 0.4261], ["Ge", 0.2834, 0.7934, 0.4494], ["Ge", 0.4913, 0.0031, 0.4287], ["Ge", 0.7078, 0.2026, 0.4446], ["Ge", 0.5193, 0.5208, 0.4454], ["Ge", 0.7126, 0.7453, 0.4366], ["Ge", 0.1385, 0.3579, 0.3975], ["Ge", 0.3561, 0.1404, 0.3951], ["Ge", 0.1299, 0.8788, 0.4002], ["Ge", 0.3702, 0.6311, 0.4024], ["Ge", 0.6194, 0.3679, 0.4005], ["Ge", 0.8656, 0.1255, 0.3959], ["Ge", 0.6161, 0.8745, 0.3874], ["Ge", 0.8666, 0.6327, 0.3967], ["Ge", 0.9971, 0.251, 0.353], ["Ge", 0.2486, 0.0006, 0.3523], ["Ge", 0.0024, 0.7543, 0.354], ["Ge", 0.2509, 0.5015, 0.3544], ["Ge", 0.4963, 0.2506, 0.3526], ["Ge", 0.7518, 0.9993, 0.3501], ["Ge", 0.4904, 0.7413, 0.3508], ["Ge", 0.7466, 0.4952, 0.3545], ["Ge", 0.125, 0.125, 0.3072], ["Ge", 0.375, 0.375, 0.3072], ["Ge", 0.125, 0.625, 0.3072], ["Ge", 0.375, 0.875, 0.3072], ["Ge", 0.625, 0.125, 0.3072], ["Ge", 0.875, 0.375, 0.3072], ["Ge", 0.625, 0.625, 0.3072], ["Ge", 0.875, 0.875, 0.3072], ["Ge", 0.0, 0.0, 0.2633], ["Ge", 0.25, 0.25, 0.2633], ["Ge", 0.0, 0.5, 0.2633], ["Ge", 0.25, 0.75, 0.2633], ["Ge", 0.5, 0.0, 0.2633], ["Ge", 0.75, 0.25, 0.2633], ["Ge", 0.5, 0.5, 0.2633], ["Ge", 0.75, 0.75, 0.2633], ["Ge", 0.125, 0.375, 0.2194], ["Ge", 0.375, 0.125, 0.2194], ["Ge", 0.125, 0.875, 0.2194], ["Ge", 0.375, 0.625, 0.2194], ["Ge", 0.625, 0.375, 0.2194], ["Ge", 0.875, 0.125, 0.2194], ["Ge", 0.625, 0.875, 0.2194], ["Ge", 0.875, 0.625, 0.2194], ["Ge", 0.0, 0.25, 0.1755], ["Ge", 0.25, 0.0, 0.1755], ["Ge", 0.0, 0.75, 0.1755], ["Ge", 0.25, 0.5, 0.1755], ["Ge", 0.5, 0.25, 0.1755], ["Ge", 0.75, 0.0, 0.1755], ["Ge", 0.5, 0.75, 0.1755], ["Ge", 0.75, 0.5, 0.1755], ["Ge", 0.125, 0.125, 0.1317], ["Ge", 0.375, 0.375, 0.1317], ["Ge", 0.125, 0.625, 0.1317], ["Ge", 0.375, 0.875, 0.1317], ["Ge", 0.625, 0.125, 0.1317], ["Ge", 0.875, 0.375, 0.1317], ["Ge", 0.625, 0.625, 0.1317], ["Ge", 0.875, 0.875, 0.1317], ["Ge", 0.0015, 0.0037, 0.0852], ["Ge", 0.2476, 0.2461, 0.0873], ["Ge", 0.005, 0.4991, 0.087], ["Ge", 0.2534, 0.7435, 0.0872], ["Ge", 0.5044, 0.9961, 0.0876], ["Ge", 0.7573, 0.2443, 0.0861], ["Ge", 0.5033, 0.5016, 0.088], ["Ge", 0.7464, 0.7508, 0.0867], ["Ge", 0.1315, 0.375, 0.0415], ["Ge", 0.374, 0.1168, 0.0452], ["Ge", 0.1322, 0.8745, 0.0439], ["Ge", 0.3909, 0.6312, 0.0421], ["Ge", 0.6305, 0.374, 0.0458], ["Ge", 0.8817, 0.1277, 0.0355], ["Ge", 0.6198, 0.8707, 0.0398], ["Ge", 0.8766, 0.6251, 0.0444], ["Ge", 0.005, 0.2691, 0.9913], ["Ge", 0.2849, 0.9654, 0.9987], ["Ge", 0.9765, 0.7789, 0.004], ["Ge", 0.2912, 0.4742, 0.0031], ["Ge", 0.4857, 0.2617, 0.0073], ["Ge", 0.7594, 0.9844, 0.9944], ["Ge", 0.498, 0.7566, 0.9866], ["Ge", 0.7787, 0.474, 0.0024], ["Ti", 0.6921, 0.86, 0.9095], ["Mg", 0.6263, 0.2441, 0.7816], ["O", 0.8139, 0.6069, 0.7185], ["O", 0.2992, 0.8837, 0.7275], ["O", 0.4749, 0.6349, 0.9528], ["O", 0.9076, 0.3039, 0.8814], ["O", 0.6124, 0.4996, 0.7211], ["Ti", 0.6267, 0.1744, 0.9192], ["O", 0.5897, 0.2432, 0.7238], ["O", 0.1325, 0.6385, 0.4439], ["O", 0.4005, 0.9018, 0.4568], ["O", 0.7239, 0.1348, 0.8679], ["Ti", 0.92, 0.9179, 0.677], ["O", 0.0446, 0.7219, 0.9593], ["O", 0.6068, 0.8261, 0.5886], ["Ti", 0.6853, 0.0248, 0.8232], ["Mg", 0.9643, 0.903, 0.8714], ["O", 0.7534, 0.6489, 0.7935], ["O", 0.2218, 0.0289, 0.9541], ["Ti", 0.9867, 0.173, 0.6942], ["Ti", 0.5193, 0.3757, 0.7037], ["Mg", 0.1636, 0.1035, 0.8088], ["O", 0.6093, 0.9251, 0.8612], ["O", 0.884, 0.7839, 0.5446], ["O", 0.042, 0.948, 0.5765], ["Ti", 0.9685, 0.8036, 0.5893], ["Mg", 0.7962, 0.1862, 0.5451], ["O", 0.5142, 0.6367, 0.8097], ["O", 0.7386, 0.5284, 0.9536], ["O", 0.7131, 0.0189, 0.9412], ["O", 0.5873, 0.7408, 0.7318], ["Mg", 0.6117, 0.586, 0.9167], ["Ti", 0.0656, 0.5676, 0.6262], ["Ti", 0.4807, 0.4829, 0.8268], ["O", 0.2383, 0.9358, 0.644], ["O", 0.7753, 0.2382, 0.4896], ["O", 0.2108, 0.7696, 0.8028], ["O", 0.0494, 0.9727, 0.7814], ["Ti", 0.4039, 0.1689, 0.8414], ["O", 0.3266, 0.531, 0.8083], ["Ti", 0.7314, 0.7651, 0.7499], ["O", 0.4462, 0.5049, 0.6628], ["O", 0.3882, 0.6812, 0.5706], ["O", 0.8746, 0.4433, 0.7692], ["O", 0.246, 0.3675, 0.675], ["Mg", 0.0732, 0.346, 0.8953], ["Ti", 0.7275, 0.5096, 0.7667], ["O", 0.4882, 0.1704, 0.8888], ["O", 0.9485, 0.2022, 0.5788], ["O", 0.566, 0.5522, 0.5793], ["O", 0.9891, 0.4521, 0.5987], ["O", 0.78, 0.5245, 0.8751], ["O", 0.531, 0.014, 0.7263], ["Ti", 0.2323, 0.403, 0.7997], ["Ti", 0.2822, 0.0862, 0.6518], ["O", 0.8779, 0.884, 0.9834], ["O", 0.5482, 0.1179, 0.8124], ["Ti", 0.2915, 0.5282, 0.6757], ["Ti", 0.2171, 0.8234, 0.6834], ["O", 0.4833, 0.5065, 0.8803], ["O", 0.2339, 0.1511, 0.868], ["O", 0.6257, 0.6307, 0.4565], ["Mg", 0.7026, 0.957, 0.6084], ["O", 0.4435, 0.7425, 0.6536], ["O", 0.2622, 0.5371, 0.5314], ["O", 0.9688, 0.2191, 0.7487], ["O", 0.5338, 0.292, 0.6533], ["O", 0.559, 0.1754, 0.9708], ["O", 0.8915, 0.0416, 0.7173], ["O", 0.738, 0.3031, 0.585], ["O", 0.4117, 0.3789, 0.5775], ["O", 0.0819, 0.2415, 0.9446], ["O", 0.1397, 0.9324, 0.8773], ["O", 0.9702, 0.7688, 0.8312], ["Ti", 0.9868, 0.5437, 0.7352], ["Mg", 0.3582, 0.6085, 0.9096], ["Ti", 0.919, 0.0803, 0.778], ["O", 0.2001, 0.1713, 0.6097], ["Ti", 0.1486, 0.069, 0.9072], ["O", 0.7618, 0.0157, 0.5524], ["O", 0.382, 0.8621, 0.9755], ["O", 0.1922, 0.6529, 0.8895], ["O", 0.1292, 0.3841, 0.8395], ["Mg", 0.0035, 0.3361, 0.7925], ["O", 0.6974, 0.3134, 0.9193], ["O", 0.8611, 0.0057, 0.8309], ["O", 0.8595, 0.8868, 0.6253], ["O", 0.8359, 0.8166, 0.8968], ["O", 0.2189, 0.5087, 0.6201], ["O", 0.4523, 0.8511, 0.7939], ["O", 0.387, 0.3631, 0.9831], ["Ti", 0.87, 0.3468, 0.6136], ["Ti", 0.8244, 0.9117, 0.5162], ["O", 0.9148, 0.279, 0.6626], ["O", 0.3655, 0.6252, 0.7214], ["O", 0.399, 0.7606, 0.8742], ["O", 0.6308, 0.7947, 0.9552], ["O", 0.6673, 0.0545, 0.6613], ["O", 0.1031, 0.6977, 0.5839], ["O", 0.4794, 0.4765, 0.4951], ["Ti", 0.0631, 0.8031, 0.7886], ["O", 0.1968, 0.6699, 0.6688], ["Mg", 0.7073, 0.0084, 0.7243], ["O", 0.7959, 0.8465, 0.7058], ["O", 0.2014, 0.2511, 0.7735], ["O", 0.4312, 0.0831, 0.6342], ["Ti", 0.4084, 0.9679, 0.7594], ["O", 0.7538, 0.1224, 0.7765], ["O", 0.9762, 0.065, 0.9024], ["O", 0.3909, 0.3211, 0.8245], ["O", 0.0175, 0.5217, 0.6812], ["O", 0.2461, 0.7745, 0.5018], ["O", 0.0186, 0.6926, 0.7504], ["O", 0.9903, 0.0581, 0.6486], ["O", 0.3619, 0.1452, 0.7029], ["O", 0.7304, 0.8382, 0.4794], ["O", 0.0586, 0.8538, 0.6897], ["Mg", 0.2345, 0.7975, 0.8617], ["Ti", 0.4273, 0.5107, 0.5484], ["Ti", 0.0503, 0.0954, 0.5979], ["Ti", 0.7957, 0.6057, 0.6602], ["O", 0.3317, 0.0625, 0.799], ["Ti", 0.1046, 0.6007, 0.9305], ["Ti", 0.5359, 0.1317, 0.6764], ["O", 0.9397, 0.9787, 0.4856], ["O", 0.643, 0.7165, 0.8765], ["O", 0.7088, 0.8962, 0.7814], ["O", 0.3841, 0.3725, 0.7365], ["Ti", 0.5333, 0.7037, 0.6047], ["Mg", 0.3556, 0.6893, 0.7786], ["O", 0.1165, 0.1271, 0.4598], ["Ti", 0.5222, 0.7747, 0.842], ["Ti", 0.2651, 0.2633, 0.7203], ["O", 0.1485, 0.1635, 0.6926], ["O", 0.2354, 0.5268, 0.9544], ["Ti", 0.8888, 0.1493, 0.867], ["O", 0.5974, 0.0922, 0.4561], ["O", 0.9964, 0.4912, 0.9165], ["O", 0.1112, 0.4615, 0.7614], ["Ti", 0.2406, 0.6808, 0.5479], ["O", 0.6487, 0.6596, 0.6512], ["O", 0.8835, 0.3705, 0.9785], ["O", 0.9206, 0.6728, 0.6293], ["Mg", 0.2684, 0.3423, 0.6104], ["Ti", 0.8253, 0.4262, 0.9122], ["O", 0.9946, 0.1764, 0.8215], ["Mg", 0.5921, 0.3898, 0.6051], ["O", 0.6255, 0.4143, 0.7993], ["Ti", 0.5082, 0.651, 0.693], ["Mg", 0.8136, 0.685, 0.8522], ["O", 0.7726, 0.4613, 0.6403]]}, "definitions": "The barrier for holes is the channel's valence edge less the insulator's, and that for electrons is the insulator's conduction edge less the channel's. By our own rule, the glass's valence edge passes over one filled level for every 20 anions, which in oxides usually puts it 0.2 to 0.7 eV under the highest, and with nitrogen can put it further. Its conduction edge passes over up to as many empty levels that are spread over fewer than ten atoms.", "run_times": ["r²SCAN and HSE06 on the channel's crystal in our DFT code (8 atoms): 44 s on 16 vCPUs (Intel Xeon).", "melt, quench and vibrations of the glass with PET-MAD, 6 runs (108 atoms): 1,388 to 2,891 s each on 4 vCPUs (AMD EPYC, Intel Xeon).", "r²SCAN relaxation of the glass in our DFT code, 6 runs (108 atoms): 123 to 564 s each on 16 vCPUs (AMD EPYC).", "levels of the glass in our DFT code, once with HSE06 and twice with dielectric-dependent PBE0, 6 runs (108 atoms): 455 to 733 s each on 16 vCPUs (AMD EPYC, Intel Xeon).", "melt and quench of the insulator on the channel with PET-MAD, 10 runs (239 atoms): 618 to 2,309 s each on 16 vCPUs (AMD EPYC, Intel Xeon).", "r²SCAN relaxation of the stack in our DFT code, 10 runs (239 atoms): 233 to 560 s each on 16 vCPUs (AMD EPYC, Intel Xeon)."]}